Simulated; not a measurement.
{"formula": "LaC", "space_group": "C2/m", "property": "orbital make-up of the electronic states", "method": {"name": "r²SCAN, with Löwdin's projections of the states", "program": "our DFT code", "known_error": "In our tests on 61 crystals, our DFT code and VASP agreed within 0.05 eV on a centre and 1 point on a share nine times in ten, but another choice of orbitals often changes a share by 10 to 60% of itself, and typically moves a centre by 0.1 eV, or by 0.3 for an early metal's d and 0.7 for a metal's p."}, "notes": ["Our DFT code projects the states on free atoms' orbitals, made orthogonal by Löwdin's method, and our own script averages over energy, so counts and shares are approximate.", "A shell's centre is the mean energy of the middle 80% of its filled states, over all its element's atoms, and its marks are the means around their 10% and 90% points. Its count includes its share of the bonds, so a formally empty shell has one too.", "Energies are from the Fermi level, and states are counted down to −12 eV, or −17 for La 5d and C 2p. A shell may have gaps between its marks, so its centre is a mean and needn't be a level. Weight in a distant band can pull a mark far out, and the centre too.", "Densities of states are of both spins, and are converged to about 5%, except beside narrow peaks and in dips. Those at the Fermi level are averaged over about 0.1 eV, so beside a steep edge they take in its tail.", "The rest of the states lies in shells that aren't named, such as most elements' outer s, or in no orbital, as between the atoms. Most metals' empty p shells aren't projected on, so their neighbours' counts and shares take in part of that weight.", "The d shell of La is wide enough to take in part of the neighbours' states, so its weight in the filled states and at the Fermi level can be too high.", "The f shell of La is empty in the free atom, so its count is mixed in from other states, and its weight in the filled states and at the Fermi level depends much on the projection."], "caution": "The crystal's structure or ground state is in some doubt; see the notes after the results.", "structure": {"cell": {"a": 8.59, "b": 4.077, "c": 5.817, "beta": 127.37}, "sites": [["La", "4i", 0.2486, 0, 0.2485], ["C", "4i", 0.026, 0, 0.4078]], "relaxed_in": "r²SCAN", "starting_structure": "a calculated one from the Alexandria database"}, "values": {"filled_shells": {"La 5d": {"electrons_per_atom": 2.1, "centre_eV": -2.2, "lower_mark_eV": -7.5, "upper_mark_eV": -0.3}, "La 4f": {"electrons_per_atom": 0.2, "centre_eV": -1.83, "lower_mark_eV": -5.6, "upper_mark_eV": -0.2}, "C 2p": {"electrons_per_atom": 3.0, "centre_eV": -3.9, "lower_mark_eV": -8.9, "upper_mark_eV": -0.9}}, "states_at_the_fermi_level_per_eV_per_atom": 0.43, "mean_states_per_eV_per_atom_in_ranges_from_the_fermi_level": {"−1.5 to 0 eV": 0.65, "−0.3 to 0 eV": 0.56, "0 to 0.3 eV": 0.51, "0 to 1.5 eV": 0.61}, "shares_at_the_fermi_level_percent": {"La 5d": 58, "C 2p": 23, "La 4f": 11, "the rest": 7}, "states_at_the_fermi_level_per_eV_per_atom_of_its_element": {"La 5d": 0.5, "La 4f": 0.097, "C 2p": 0.2}}, "ground_state": {"method": "r²SCAN", "program": "our DFT code", "energy_above_hull_meV_per_atom": 41, "magnetic_order": "none"}, "notes_on_the_results": {"notes": ["Within 1.5 eV of the Fermi level the density of states, per eV and atom and averaged over about 0.1 eV, is highest (0.92) at −1.00 eV. It stays above half of that from −1.28 to −0.08 eV. Within 1.5 eV of the Fermi level it is lowest (0.19) at the lower end of that range.", "The remaining notes are on the crystal's structure and ground state.", "The crystal lies 41 meV per atom above another structure of this formula, one from Alexandria in space group P-1."]}, "run_times": {"this_property": ["Our DFT code, r²SCAN single point with density of states (4 atoms, 10×10×10 k-mesh, 19×19×19 k-mesh for the density of states): 11 s on 16 vCPUs (AMD EPYC)."]}}